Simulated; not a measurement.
{"series": "Crystals of M(C5H4I)(CO)3 (C5H4I is Ic1cc[cH-]c1)", "what_changes": "the metal M, or the crystal's form", "about": "These values are gathered from the members' own records, and the series may have further members that aren't given here. A pair of members is compared in the methods that have both. The methods disagree on it if two put it in opposite orders, each by more than any stated margin, and it's otherwise too close to tell if one is within that margin. Signs are counted likewise. A percentage is null where the mean size is within the margin. Agreement between methods doesn't show that they're right.", "quantities": [{"quantity": "the static energy of sublimation, in kJ/mol", "methods_and_checks": ["Plane-wave PAW DFT in VASP 6.6.1, at 520 eV, without spin–orbit coupling. rev-vdW-DF2 relaxed the crystal, with its cell and in its starting symmetry unless a mode at Γ proved clearly unstable, and the free molecule. r²SCAN-D4, r²SCAN+rVV10 and, in all but the dearest crystals, PBE0-D4 are single points on those structures. The compound is taken to stay this crystal and to evaporate whole: melting, other crystal forms, the loss of a ligand and decomposition weren't calculated, so a value doesn't show that it can be sublimed. In a check against measurements, rev-vdW-DF2 met our marks for enthalpies and temperatures, but missed our mark for changes between like compounds. They're mostly halides, carbonyls, cyclopentadienyls and β-diketonates, with no amide or alkoxide. Some vibrations, single points and gases' shapes were redone after its first scores. On 69 measured crystals the enthalpy's mean error was 13% in rev-vdW-DF2, 13% in r²SCAN-D4, 19% in r²SCAN+rVV10 and 11% in PBE0-D4, with biases of +8%, +3%, +17% and +3%. Part of that is the measurements', as two of one compound differ by 13% on average, in the 39 that have several. In rev-vdW-DF2 the change between 92 like pairs was off by 14 kJ/mol (81% of its mean size), with the right sign in 40 of the 53 changes of 10 kJ/mol or more. On 29, the kelvins at which a measured pressure is reached were off by 8%, 12%, 8% and 12%, in that order of methods, and the pressures by a mean 1.0, 1.6, 1.0 and 1.7 powers of ten. For the 16 metal-organics, hypothetical packings included, log10 of the calculated pressure over the measured one averaged +1.2, +1.9, +0.1 and +2.4, and 9 M(acac)3's entropies of sublimation were 12 to 20% too high, which r²SCAN+rVV10's high enthalpies offset. Hypothetical packings were off by 24% in 25 enthalpies and 15% in 6 temperatures, in rev-vdW-DF2. The worst temperature, ZrBr4's, was off by -44%."], "members": [{"member": "Mn(C5H4I)(CO)3 in P2_12_12_1, COD 2017412", "note": "Free Mn(C5H4I)(CO)3 has 1 mode under 15 cm⁻¹ in size. Unless it's only a group's turning, such a mode swings too far in the harmonic model, and each may overstate the pressure two to four times.", "rev-vdW-DF2": 93.7, "r²SCAN-D4": 87.2, "r²SCAN+rVV10": 99.8, "PBE0-D4": 89.4}, {"member": "Re(C5H4I)(CO)3 in P2_12_12_1, COD 2017414", "note": "Free Re(C5H4I)(CO)3 has 1 mode under 15 cm⁻¹ in size. Unless it's only a group's turning, such a mode swings too far in the harmonic model, and each may overstate the pressure two to four times.", "rev-vdW-DF2": 100.9, "r²SCAN-D4": 95.4, "r²SCAN+rVV10": 108.0, "PBE0-D4": 102.4}], "agreement": {"margin": 2.0, "all methods": {"on_each_member's_sign": {"agree": 2, "disagree": 0}, "on_each_pair's_order": {"agree": 1, "disagree": 0}}, "r²SCAN-D4 against rev-vdW-DF2": {"on_each_member's_sign": {"agree": 2, "disagree": 0}, "on_each_pair's_order": {"agree": 1, "disagree": 0}, "mean_difference": -6.0, "mean_absolute_difference_as_percent_of_the_mean_size": 6.2, "mean_absolute_difference_in_changes_between_members_as_percent_of_their_mean_size": 13.9}, "r²SCAN+rVV10 against rev-vdW-DF2": {"on_each_member's_sign": {"agree": 2, "disagree": 0}, "on_each_pair's_order": {"agree": 1, "disagree": 0}, "mean_difference": 6.6, "mean_absolute_difference_as_percent_of_the_mean_size": 6.8, "mean_absolute_difference_in_changes_between_members_as_percent_of_their_mean_size": 13.9}, "PBE0-D4 against rev-vdW-DF2": {"on_each_member's_sign": {"agree": 2, "disagree": 0}, "on_each_pair's_order": {"agree": 1, "disagree": 0}, "mean_difference": -1.4, "mean_absolute_difference_as_percent_of_the_mean_size": 3.0, "mean_absolute_difference_in_changes_between_members_as_percent_of_their_mean_size": 80.6}}}, {"quantity": "the temperature at which the crystal's vapour pressure is 133 Pa, in K", "methods_and_checks": ["Plane-wave PAW DFT in VASP 6.6.1, at 520 eV, without spin–orbit coupling. rev-vdW-DF2 relaxed the crystal, with its cell and in its starting symmetry unless a mode at Γ proved clearly unstable, and the free molecule. r²SCAN-D4, r²SCAN+rVV10 and, in all but the dearest crystals, PBE0-D4 are single points on those structures. The compound is taken to stay this crystal and to evaporate whole: melting, other crystal forms, the loss of a ligand and decomposition weren't calculated, so a value doesn't show that it can be sublimed. Every method shares rev-vdW-DF2's harmonic vibrations. The crystal has no thermal expansion or disorder, which overstates the entropy of sublimation and the pressure. The gas is ideal, with one conformer and any mirror image. Above its melting point the real pressure is the liquid's, which is lower. In a check against measurements, rev-vdW-DF2 met our marks for enthalpies and temperatures, but missed our mark for changes between like compounds. They're mostly halides, carbonyls, cyclopentadienyls and β-diketonates, with no amide or alkoxide. Some vibrations, single points and gases' shapes were redone after its first scores. On 69 measured crystals the enthalpy's mean error was 13% in rev-vdW-DF2, 13% in r²SCAN-D4, 19% in r²SCAN+rVV10 and 11% in PBE0-D4, with biases of +8%, +3%, +17% and +3%. Part of that is the measurements', as two of one compound differ by 13% on average, in the 39 that have several. In rev-vdW-DF2 the change between 92 like pairs was off by 14 kJ/mol (81% of its mean size), with the right sign in 40 of the 53 changes of 10 kJ/mol or more. On 29, the kelvins at which a measured pressure is reached were off by 8%, 12%, 8% and 12%, in that order of methods, and the pressures by a mean 1.0, 1.6, 1.0 and 1.7 powers of ten. For the 16 metal-organics, hypothetical packings included, log10 of the calculated pressure over the measured one averaged +1.2, +1.9, +0.1 and +2.4, and 9 M(acac)3's entropies of sublimation were 12 to 20% too high, which r²SCAN+rVV10's high enthalpies offset. Hypothetical packings were off by 24% in 25 enthalpies and 15% in 6 temperatures, in rev-vdW-DF2. The worst temperature, ZrBr4's, was off by -44%."], "members": [{"member": "Mn(C5H4I)(CO)3 in P2_12_12_1, COD 2017412", "note": "Free Mn(C5H4I)(CO)3 has 1 mode under 15 cm⁻¹ in size. Unless it's only a group's turning, such a mode swings too far in the harmonic model, and each may overstate the pressure two to four times.", "rev-vdW-DF2": 330.0, "r²SCAN-D4": 306.0, "r²SCAN+rVV10": 353.0, "PBE0-D4": 314.0}, {"member": "Re(C5H4I)(CO)3 in P2_12_12_1, COD 2017414", "note": "Free Re(C5H4I)(CO)3 has 1 mode under 15 cm⁻¹ in size. Unless it's only a group's turning, such a mode swings too far in the harmonic model, and each may overstate the pressure two to four times.", "rev-vdW-DF2": 357.0, "r²SCAN-D4": 337.0, "r²SCAN+rVV10": 384.0, "PBE0-D4": 363.0}], "agreement": {"margin": 5.0, "all methods": {"on_each_member's_sign": {"agree": 2, "disagree": 0}, "on_each_pair's_order": {"agree": 1, "disagree": 0}}, "r²SCAN-D4 against rev-vdW-DF2": {"on_each_member's_sign": {"agree": 2, "disagree": 0}, "on_each_pair's_order": {"agree": 1, "disagree": 0}, "mean_difference": -22.0, "mean_absolute_difference_as_percent_of_the_mean_size": 6.4, "mean_absolute_difference_in_changes_between_members_as_percent_of_their_mean_size": 14.8}, "r²SCAN+rVV10 against rev-vdW-DF2": {"on_each_member's_sign": {"agree": 2, "disagree": 0}, "on_each_pair's_order": {"agree": 1, "disagree": 0}, "mean_difference": 25.0, "mean_absolute_difference_as_percent_of_the_mean_size": 7.3, "mean_absolute_difference_in_changes_between_members_as_percent_of_their_mean_size": 14.8}, "PBE0-D4 against rev-vdW-DF2": {"on_each_member's_sign": {"agree": 2, "disagree": 0}, "on_each_pair's_order": {"agree": 1, "disagree": 0}, "mean_difference": -5.0, "mean_absolute_difference_as_percent_of_the_mean_size": 3.2, "mean_absolute_difference_in_changes_between_members_as_percent_of_their_mean_size": 81.5}}}]}